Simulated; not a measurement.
{"formula": "HfTi2Ni2Pd2As4", "space_group": "Pm", "property": "Bader charges", "method": {"name": "r²SCAN, with Bader's analysis of the density", "program": "our DFT code", "known_error": "In our tests on over 100 crystals, our DFT code's and VASP's mean charges of an element differed by 0.01 e in the median, and by about 0.3 e at most, in perchlorates, where our DFT code's match a calculation with all the electrons."}, "notes": ["Sites are numbered by element in the order of the structure's list, and are given only where an element's atoms differ by 0.05 e or more.", "A Bader charge is not an oxidation state: in a salt it's usually smaller, and in an alloy it also counts how the atoms share the space.", "Our own script averages the atoms' charges, and gives any maximum of the density on a bond between two like atoms of a non-metal or metalloid to those atoms.", "Electrons between the atoms, as in an electride, count as an atom's unless the density has a maximum there.", "The values leave out spin–orbit coupling."], "structure": {"cell": {"a": 6.409, "b": 3.765, "c": 7.303, "beta": 90.23}, "sites": [["Hf", "1a", 0, 0, 0], ["Ti", "1a", 0.4931, 0, 0.8696], ["Ti", "1b", 0.925, 0.5, 0.3863], ["Ni", "1a", 0.0821, 0, 0.6361], ["Ni", "1b", 0.8431, 0.5, 0.747], ["Pd", "1a", 0.6028, 0, 0.2645], ["Pd", "1b", 0.3047, 0.5, 0.1275], ["As", "1a", 0.2018, 0, 0.3377], ["As", "1a", 0.7062, 0, 0.5857], ["As", "1b", 0.2252, 0.5, 0.781], ["As", "1b", 0.7078, 0.5, 0.0527]], "relaxed_in": "r²SCAN", "starting_structure": "a calculated one from the Open Quantum Materials Database"}, "values": {"mean_charges_e": {"Hf": 1.7, "Ti": 1.47, "Ni": -0.2, "Pd": -0.47, "As": -0.82}, "charges_of_unlike_sites_e": {"Ti1": 1.44, "Ti2": 1.5, "Ni1": -0.17, "Ni2": -0.22, "Pd1": -0.38, "Pd2": -0.56, "As1": -0.75, "As2": -0.65, "As3": -0.83, "As4": -1.08}, "mean_basin_volumes_Å3": {"Hf": 13.1, "Ti": 10.5, "Ni": 12.4, "Pd": 18.1, "As": 20.3}}, "ground_state": {"method": "r²SCAN", "program": "our DFT code", "energy_above_hull_meV_per_atom": 16, "magnetic_order": "none"}, "run_times": {"this_property": ["Our DFT code, r²SCAN single point with Bader charges (11 atoms, 500 k-points): 31 s on 16 vCPUs (AMD EPYC)."]}}